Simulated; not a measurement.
{"formula": "NaGdMgWO6", "space_group": "P2_1", "property": "refractive index and optical absorption", "method": {"name": "r²SCAN by independent particles, moved to HSE06's gap, without excitons, local fields, phonons or spin–orbit coupling", "program": "dft", "known_error": "We have no test on magnets, and in our tests on 54 other crystals with direct gaps over 1.2 eV, it missed the refractive index measured below the gap by 3% on average."}, "notes": ["In a magnet one shift for all transitions is crude, and those within an ion's own shell, which colour many such crystals, are missing. If p, d or f levels of W form a band edge, spin–orbit coupling mixes them, which can brighten a weak or forbidden transition, though not one that parity forbids, and can shrink the spread between polarisations. r²SCAN misplaces the f levels of Gd, so the transitions from or to them are unreliable.", "Spin–orbit coupling, which is left out, narrows the band gap by an estimated 0.08 eV, and may move the onsets by as much.", "The onsets share the error of HSE06's gap. In our tests on 35 oxides of early transition metals to which it gave over 4 eV, HSE06's gap was always wider than the measured one, mostly an edge of absorption, by 1.0 eV on average.", "The remaining notes are on the crystal's structure and ground state.", "In a wide-gap oxide of Ti, V, Nb, Ta, Mo or W, the gap in r²SCAN is typically 0 to 15% below the measured edge of absorption, by our tests.", "r²SCAN can choose the wrong magnetic order, or give one to a crystal that really has none."], "structure": {"cell": {"a": 5.378, "b": 5.506, "c": 7.813, "beta": 90.31}, "sites": [["Na", "2a", 0.2467, 0, 0.001], ["Gd", "2a", 0.2618, 0.0876, 0.5005], ["Mg", "2a", 0.2504, 0.5377, 0.7537], ["W", "2a", 0.2409, 0.5318, 0.2348], ["O", "2a", 0.0465, 0.217, 0.7784], ["O", "2a", 0.0699, 0.2359, 0.2174], ["O", "2a", 0.1552, 0.5037, 0.4949], ["O", "2a", 0.3272, 0.5586, 0.011], ["O", "2a", 0.4466, 0.8073, 0.3087], ["O", "2a", 0.4699, 0.8311, 0.6914]], "relaxed_in": "r²SCAN", "starting_structure": "a calculated one from the Open Quantum Materials Database"}, "values": {"refractive_index_at_long_wavelengths": 2.04, "electronic_permittivity": 4.15, "refractive_index_at_589_nm": 2.09, "refractive_index_at_589_nm_by_polarisation": {"nearly perpendicular to the ab plane": 2.05, "at 5° from a": 2.1, "along b": 2.11}, "birefringence_at_long_wavelengths": 0.05, "birefringence_at_589_nm": 0.058, "abbe_number": 30, "onset_of_direct_absorption_at_1_per_μm_eV": 5.12, "onset_above_band_gap_eV": 0.13, "onset_of_direct_absorption_at_10_per_μm_eV": 5.24, "direct_absorption_at_589_nm_per_μm": 0, "efficiency_of_an_ideal_solar_cell_0.5_μm_thick_by_direct_absorption_percent": 0.0}, "ground_state": {"method": "r²SCAN", "program": "dft", "energy_above_hull_meV_per_atom": 0, "magnetic_order": "antiferromagnetic"}, "notes_on_the_results": {"notes": ["Every transition is moved up by 1.10 eV, which makes the least direct gap 5.08 eV, as in HSE06. The band gap in HSE06 is 4.99 eV, and without phonons nothing is absorbed between the two.", "The transition across r²SCAN's least direct gap, at Γ, is weak: its Kane energy 2|p|²/m is 0.03 eV, as a mean over polarisations. The first transition at that point whose mean Kane energy is 1 eV or more lies 0.45 eV higher.", "Some polarisation reaches 1 per μm at 5.10 eV, and at 5.18 eV all of them do, a spread of 0.08 eV. The first polarisation lies along b and the last at 34° from c, 90° apart.", "Up to 12 eV, the mean ε₂, smoothed, has peaks of 6.6 at 5.9 eV and 5.0 at 10.6 eV."]}, "run_times": {"this_property": ["HSE06 single point with band energies (20 atoms, 24 k-points, bands at 5 k-points, spin-polarised): 78 s on 16 vCPUs (AMD EPYC).", "r²SCAN single point with independent-particle optics, 2 runs (20 atoms, 168 k-points, spin-polarised): 1.9 min (1 k-point for the optics, 67 empty bands) and 26 min (88 empty bands) on 16 vCPUs (AMD EPYC).", "Together these used 7.7 vCPU-hours."]}}